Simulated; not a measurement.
{"formula": "BaPd6In12", "space_group": "R-3m", "property": "optical response and colour of a metal", "method": {"name": "r²SCAN", "program": "dft", "known_error": "In our tests on 21 metals, its reflectance near 633 nm missed the measured one by 4 percentage points in the median, but by 19 to 28 in copper, TiN and AuAl₂, and in an earlier test by 38 in VN."}, "notes": ["The spectrum is that of independent particles, without local fields or spin–orbit coupling. The free electrons' damping isn't calculated, but taken as 0.1 eV. The transitions between bands are smeared by 0.1 eV, and their lifetimes, which would smooth peaks and dips, are left out.", "A reflectance is a flat surface's at normal incidence, and the colour is that of its mirror reflection in daylight. They and ε are means over polarisations. The film is free-standing and has that mean ε, and the sunlight is AM1.5G. The sphere is far smaller than the wavelength, and a value for a range is a mean over photon energy.", "The lowest plasmon is taken as the first energy at which ε₁ rises through zero with an ε₂ under 2, or under 5 if that zero is sharp. The strongest peak of energy loss can lie far higher. Over 8 eV ε₁ often grazes zero, so the plasmon can be many eV wide, and another zero could have counted. Its energy hasn't been tested against measurement."], "values": {"unscreened_plasma_energy_of_free_electrons_eV": 3.58, "least_unscreened_plasma_energy_over_polarisations_eV": 3.37, "polarisation_of_plasmon_and_onset": "none, as they are those of the mean ε", "lowest_plasmon_eV": 10.91, "interband_onset_eV": null, "reflectance_percent": {"450 nm": 66, "550 nm": 70, "633 nm": 68, "650 nm": 68}, "permittivity_at_633_nm": {"ε1": -13, "ε2": 22}, "interband_ε2": {"0.5 eV": 128, "0.75 eV": 71, "1 eV": 53, "1.25 eV": 41, "1.5 eV": 29, "2 eV": 21, "3 eV": 8.8, "5 eV": 5.0}, "plasmonic_quality_−ε1/ε2_at_633_nm": 0.62, "colour_CIELAB": {"L*": 87, "a*": -2, "b*": 3, "C*": 3}, "sunlight_absorbed_by_an_opaque_piece_percent": 29, "daylight_through_a_10_nm_film_percent": 22, "width_of_hyperbolic_range_eV": 0.0, "absorption_of_a_small_sphere_in_water_um2_per_um3": {"400 to 700 nm": 16, "700 to 1350 nm": 3.5}, "mean_interband_ε2_from_800_to_2500_nm": 58}, "structure": {"cell": {"a": 12.441, "c": 9.515}, "sites": [["Ba", "3a", 0, 0, 0], ["Pd", "18h", 0.1426, 0.8574, 0.5863], ["In", "18g", 0.3813, 0, 0.5], ["In", "18h", 0.0864, 0.9136, 0.3311]], "relaxed_in": "r²SCAN", "starting_structure": "a calculated one from the Alexandria database"}, "ground_state": {"method": "r²SCAN", "program": "dft", "energy_above_hull_meV_per_atom": 70, "magnetic_order": "none"}, "notes_on_the_results": {"notes": ["The free electrons' plasma energy is 3.58 eV (3.7 across c and 3.4 along c). With the transitions between bands, the lowest plasmon lies at 10.91 eV, where the mean ε₁ rises through zero and ε₂, with the free electrons' part, is 0.97.", "The mean ε₂ of the transitions between bands is already over 1 at 0.3 eV, the lowest energy that is looked at, so no onset is given. A clear window, in which it stays under 1 just above the plasmon, is looked for only where the plasmon lies under 5 eV.", "At 633 nm, by axis, ε is −17 + 22i across c and −7.1 + 20i along c. Depending on the polarisation, it reflects 72% across c and 61% along c, a contrast of 10 points by the unrounded values.", "The absorption of a small sphere of it in water has no strong, clear peak between 0.5 and 5 eV, but rises to 105 μm² per μm³ by 5 eV. The sphere's plasmon needs ε₁ near −3.5 and a small ε₂."]}, "run_times": {"this_property": ["r²SCAN single point with independent-particle optics (19 atoms, 175 k-points, 294 bands, k·p interpolation between the k-points): 71 s on 16 vCPUs (Intel Xeon)."]}}